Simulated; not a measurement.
{"formula": "BaGaAs2", "space_group": "C2/c", "property": "relaxed structure and formation energy", "method": {"name": "r²SCAN+rVV10", "program": "dft"}, "notes": ["A learned potential took the relaxation's first steps, and DFT finished it. No distortion of lower symmetry was looked for, except any that an order of spins or orbitals brings, so the crystal may be unstable against one.", "The hull is built from a list of measured and predicted phases of these elements, in the same method. Most of those were relaxed by a learned potential and then loosely by DFT, which in a few left the potential's cell as it was.", "A label such as Ba1 counts that element's sites, in the structure's order.", "The formation energy is relative to bcc Ba, α-Ga and grey As.", "Our list of phases has no other structure of this formula, so none was compared."], "caution": "Some of these results are doubtful; see the notes after them.", "structure": {"cell": {"a": 10.637, "b": 12.126, "c": 14.581, "beta": 110.06}, "sites": [["Ba", "8f", 0.1065, 0.0353, 0.3894], ["Ba", "8f", 0.176, 0.2847, 0.1248], ["Ga", "8f", 0.0943, 0.3542, 0.6699], ["Ga", "8f", 0.1568, 0.3962, 0.3517], ["As", "4e", 0, 0.2641, 0.25], ["As", "4e", 0, 0.7902, 0.25], ["As", "8f", 0.074, 0.4705, 0.9528], ["As", "8f", 0.1675, 0.2286, 0.5446], ["As", "8f", 0.2293, 0.0295, 0.2164]], "relaxed_in": "r²SCAN+rVV10", "before_relaxation": {"source": "a calculated one from the Alexandria database", "space_group": "C2/c", "cell": {"a": 10.809, "b": 12.311, "c": 14.906, "beta": 110.34}, "sites": [["Ba", "8f", 0.109, 0.04, 0.3886], ["Ba", "8f", 0.1767, 0.2856, 0.1272], ["Ga", "8f", 0.0938, 0.355, 0.6709], ["Ga", "8f", 0.1583, 0.3969, 0.3532], ["As", "4e", 0, 0.2663, 0.25], ["As", "4e", 0, 0.7908, 0.25], ["As", "8f", 0.0746, 0.4695, 0.9541], ["As", "8f", 0.1673, 0.2299, 0.5437], ["As", "8f", 0.2274, 0.0297, 0.2151]]}}, "values": {"formation_energy_eV_per_atom": -0.815, "energy_above_hull_meV_per_atom": 96, "cohesive_energy_eV_per_atom": 3.66, "band_gap_eV": 0.68, "gap_is_direct": true, "least_direct_gap_eV": 0.68, "density_g_per_cm3": 5.37, "volume_Å3_per_atom": 27.6, "magnetic_order": "none", "dimensions_of_bonding": 3, "is_polar": false, "nearest_neighbours_Å": {"Ga–As": 2.42, "Ba–As": 3.04}, "neighbours": {"Ba1": "7 As at 3.17 to 3.65 Å", "Ba2": "6 As at 3.04 to 3.71 Å and 2 Ga at 3.57 and 3.64 Å [1 more As at 3.89 Å]", "Ga1": "4 As at 2.47 to 2.69 Å [GaAs₄ tetrahedron, angles 98 to 117°]", "Ga2": "4 As at 2.42 to 2.54 Å [GaAs₄ tetrahedron, angles 98 to 122°]", "As1, As2 and As5": "2 Ga at 2.42 to 2.50 Å (91 to 106° apart) and 4 Ba at 3.04 to 3.69 Å", "As3": "2 Ga at 2.49 and 2.54 Å, 1 As at 2.53 Å and 2 Ba at 3.27 and 3.48 Å", "As4": "2 Ga at 2.48 and 2.69 Å, 1 As at 2.57 Å and 3 Ba (1 at 3.17, 1 at 3.65 and 1 at 3.71 Å)"}, "shortest_distances_of_other_pairs_Å": {"Ga–Ga": 3.56, "Ba–Ba": 3.87}, "lowest_mixture_of_other_formulas": [{"formula": "Ba7Ga4As9", "space_group": "Pmmn", "share_of_atoms": 0.556, "formation_energy_eV_per_atom": -1.121, "structure_is_from": "the Materials Project"}, {"formula": "GaAs", "space_group": "F-43m", "share_of_atoms": 0.278, "formation_energy_eV_per_atom": -0.441, "structure_is_from": "the Materials Project"}, {"formula": "BaAs2", "space_group": "Pc", "share_of_atoms": 0.167, "formation_energy_eV_per_atom": -0.992, "structure_is_from": "the Materials Project"}], "energy_above_that_mixture_meV_per_atom": 96}, "notes_on_the_results": {"notes": ["With a gap as narrow as this crystal's, r²SCAN+rVV10 can put the wrong valley lowest, as it does in Ge.", "Its formula gives only the ratio of its atoms. Judged by their distances, some form As2 groups.", "Through its 7 As, Ba1 shares faces with 3 Ba, edges with 3 Ba and 3 Ga, and corners with 1 Ba and 8 Ga. Through its 6 As, Ba2 shares faces with 2 Ba, edges with 2 Ba and 3 Ga, and corners with 5 Ba (Ba–As–Ba 116 to 178°) and 6 Ga. Through its 4 As, each Ga shares edges with 3 Ba, and corners with 7 Ba and 4 Ga (Ga–As–Ga 91 to 106°).", "No moments survive from a start with parallel spins.", "The band gap is direct, at Γ.", "At its size, the gap in r²SCAN+rVV10 is typically 20 to 40% too narrow, by our tests, and can be under half the real one."], "on_the_method": {"known_error": "On compounds with a large volume per atom in our tests, it missed measured formation enthalpies by 0.06 eV per atom and volumes by 1.7% on average. Its competing phases and elements may have used any of our builds. Put on one zero, their energies agreed within 0.13 meV per atom in nine of ten, but about one magnetic run in fifty ended in another state."}}, "run_times": {"relaxation_and_ground_state": ["The learned potential PET-MAD, first guess at the structure, which DFT may not use (32 atoms): 15 s on 4 vCPUs (Intel Xeon).", "r²SCAN+rVV10 single point, 2 runs (32 atoms): 21 s (12 k-points, spin-polarised) and 37 s (45 k-points) on 16 vCPUs (Intel Xeon).", "r²SCAN+rVV10 relaxation (32 atoms, 24 k-points, 9 steps): 35 s on 16 vCPUs (Intel Xeon).", "r²SCAN+rVV10 single point with band energies, 2 runs (32 atoms, 30 k-points): 14 s (bands at 5 k-points) and 57 s (bands at 72 k-points) on 16 vCPUs (Intel Xeon).", "Together these used 45 vCPU-minutes."]}}